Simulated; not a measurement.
{"material": "amorphous Si₀.₉B₀.₁O₁.₉₅ on monolayer WSe₂", "family": "amorphous insulators on monolayer channels", "design": {"channel": "WSe2", "host": "Si", "guest": "B", "share": 0.1, "nitrogen": 0}, "what": "one periodic stack of amorphous Si₀.₉B₀.₁O₁.₉₅ and monolayer WSe₂, with two interfaces", "formula": "W12B4H8O90Se24Si40", "method": "A stack is periodic, with one perfect trigonal prismatic sheet of 12 formula units between the two faces of a film of the insulator. The film was melted and quenched alone by the learned potential PET-MAD, with every mass set to 25 u, and four hydrogens on each face, which extra anions balance (two H₂O in an oxide). Restraints kept it within 21 Å, the anions apart, and each hydrogen on an anion near its face. That potential, with D3's dispersion, laid the sheet on the film and set the stack's height. Then r²SCAN+rVV10 relaxed its atoms for up to about eight steps at Γ, and r²SCAN at one other k-point lined up the sheet and the film's middle by the potentials at their atoms. The insulator's edges are medians over 6 cells of the glass alone, which PET-MAD quenched and r²SCAN relaxed. They are from PBE0 with 1/ε∞ of exact exchange, in one snapshot of PET-MAD's zero-point and 300 K vibrations. The sheet is cut from the 2H crystal, as r²SCAN+rVV10 relaxes that. Its edges are the free sheet's in HSE06, each moved as spin–orbit coupling moves r²SCAN's. The code is our DFT code, but for the crystal, the spin–orbit shifts and the glass's ε∞, which are VASP's.", "check_against_measurements": {"summary": "This method failed its check, against 20 barriers for holes by photoemission on MoS₂ and WS₂ of one or more layers. A change of insulator was 1.31 eV off (root mean square), where 0.5 was allowed and predicting no change gives 1.28. The values were 1.0 eV off, and the worst, one each of TiO₂ and ZnO, 2.5 eV. Three changes of channel on silica were 0.95 eV off, against 0.57. Six conduction edges by internal photoemission were from 0.4 eV too low to 1.4 eV too high. These figures are from before hydrogen was tethered to the anions in the melt. The channel's gap, which the barrier for electrons subtracts, is unchecked, as are the density, the permittivity and the bonds.", "properties": {}}, "caveats": ["The barriers rest on the dipoles of the film's faces, which the potential and the assumed amount of hydrogen set, and the standard errors leave that out. The potential feels no long-range field, and nothing keeps a film unpolarised. So a stack's barriers are for the film's middle, between faces whose own can differ by 2 eV. An insulator that is grown on a sheet may meet it quite differently, and its screening of the sheet's gap isn't included.", "A stack has a gap if r²SCAN gives it over 0.3 eV at its one k-point. The others are averaged in, and the mean is unsound if they are the majority.", "By our own rule, a cell is partly crystallised if its cations' strongest Bragg peak is over half a perfect crystal's. Glassy ones have 0.15 to 0.4 of it, and some lie between.", "The hybrid's gaps of these glasses can miss those of real films by about 2 eV either way. Silica's is 9.9 eV against a measured 8.9 (Afanas'ev and Stesmans, 2000).", "The quick quench leaves defects in some films, such as molecules of water, or silicon with under four anions."], "against_photoemission": "This very pair wasn't compared. In the check's SiO₂ on multilayer WSe₂, the insulator's conduction edge over the channel's valence edge is 0.41 eV below one group's measured value. This design may miss by another amount.", "this_stack": {"electron_barrier_ev": 2.115, "hole_barrier_ev": 6.142, "r2scan_gap_at_one_k_point_ev": 1.646}, "mean_of_all_stacks": {"electron_barrier_ev": 2.631, "hole_barrier_ev": 5.627, "percent_with_a_gap": 93.75}, "partly_crystallised": false, "strongest_bragg_peak_of_the_cations": 0.237, "closest_pair_across_without_hydrogen": {"atoms": "Se–O", "angstrom": 3.01}, "hydrogens_on_no_anion": 0, "oxygens_with_two_or_more_hydrogens": 2, "silicons_with_under_four_anions": 0, "quench_ps": 13.8, "structure_from_learned_potential": {"lattice_angstrom": [[11.424, 0.0, 0.0], [-5.712, 9.894, 0.0], [0.0, 0.0, 27.527]], "sites_fractional": [["W", 0.1717, 0.6641, 0.0579], ["Se", 0.8377, 0.3304, 0.9975], ["Se", 0.8376, 0.3324, 0.1179], ["W", 0.3379, 0.9984, 0.0588], ["Se", 0.0052, 0.6653, 0.9975], ["Se", 0.0053, 0.6641, 0.1176], ["W", 0.1704, 0.164, 0.0591], ["Se", 0.8378, 0.8315, 0.998], ["Se", 0.8377, 0.8328, 0.1181], ["W", 0.3373, 0.4972, 0.0591], ["Se", 0.005, 0.1641, 0.998], ["Se", 0.0036, 0.1649, 0.1191], ["W", 0.5047, 0.8315, 0.0588], ["Se", 0.1719, 0.497, 0.9979], ["Se", 0.1701, 0.4977, 0.1189], ["W", 0.5043, 0.331, 0.059], ["Se", 0.1717, 0.9987, 0.9983], ["Se", 0.1702, 0.9969, 0.1193], ["W", 0.6712, 0.6647, 0.0587], ["Se", 0.3372, 0.3301, 0.9989], ["Se", 0.3374, 0.3309, 0.1195], ["W", 0.8376, 0.9989, 0.0583], ["Se", 0.5046, 0.6638, 0.999], ["Se", 0.5044, 0.6646, 0.1192], ["W", 0.6707, 0.1646, 0.0583], ["Se", 0.3388, 0.832, 0.9982], ["Se", 0.337, 0.8307, 0.1189], ["W", 0.8377, 0.4979, 0.0576], ["Se", 0.5039, 0.1649, 0.9982], ["Se", 0.5047, 0.1646, 0.1193], ["W", 0.0047, 0.8318, 0.0583], ["Se", 0.6699, 0.4975, 0.998], ["Se", 0.6726, 0.4987, 0.1188], ["W", 0.0043, 0.3308, 0.0582], ["Se", 0.6708, 0.9978, 0.998], ["Se", 0.6711, 0.9984, 0.1191], ["O", 0.9298, 0.4669, 0.3167], ["Si", 0.7709, 0.2363, 0.5872], ["O", 0.8833, 0.5374, 0.5519], ["O", 0.4171, 0.2456, 0.6292], ["Si", 0.5397, 0.2139, 0.6379], ["Si", 0.0588, 0.0354, 0.8272], ["Si", 0.527, 0.2811, 0.2959], ["O", 0.6845, 0.7021, 0.777], ["O", 0.6442, 0.6584, 0.2329], ["Si", 0.0657, 0.6025, 0.3023], ["O", 0.8902, 0.2711, 0.2243], ["Si", 0.9027, 0.4429, 0.5122], ["Si", 0.6901, 0.8468, 0.4506], ["O", 0.6044, 0.2878, 0.6894], ["O", 0.1113, 0.7123, 0.7094], ["O", 0.8554, 0.8837, 0.271], ["O", 0.9115, 0.3129, 0.8131], ["Si", 0.4373, 0.2747, 0.407], ["O", 0.292, 0.9436, 0.8819], ["Si", 0.8207, 0.0334, 0.6359], ["Si", 0.5809, 0.3243, 0.7444], ["O", 0.4431, 0.5951, 0.7279], ["O", 0.822, 0.1127, 0.8742], ["O", 0.6692, 0.6678, 0.6834], ["O", 0.2401, 0.4719, 0.4497], ["O", 0.7374, 0.339, 0.384], ["Si", 0.1947, 0.9259, 0.5407], ["O", 0.9139, 0.9522, 0.6179], ["O", 0.727, 0.9482, 0.7976], ["O", 0.6528, 0.1272, 0.8128], ["O", 0.4999, 0.056, 0.6428], ["O", 0.1487, 0.6354, 0.4231], ["O", 0.8116, 0.4369, 0.4679], ["O", 0.0753, 0.2894, 0.3883], ["O", 0.1589, 0.1698, 0.6279], ["O", 0.5936, 0.6325, 0.3268], ["Si", 0.8442, 0.9212, 0.328], ["O", 0.8485, 0.3165, 0.6361], ["Si", 0.0868, 0.012, 0.6169], ["O", 0.9228, 0.1565, 0.6708], ["O", 0.1894, 0.577, 0.2943], ["Si", 0.5904, 0.6046, 0.7344], ["O", 0.2876, 0.9727, 0.7253], ["O", 0.062, 0.3345, 0.8904], ["O", 0.4696, 0.6716, 0.6366], ["O", 0.7652, 0.0889, 0.5931], ["Si", 0.352, 0.9861, 0.4491], ["Si", 0.3003, 0.2612, 0.6569], ["O", 0.0292, 0.1595, 0.8194], ["O", 0.4635, 0.2667, 0.3494], ["O", 0.1183, 0.9265, 0.6562], ["Si", 0.1947, 0.5769, 0.4685], ["O", 0.0054, 0.4324, 0.7052], ["O", 0.7735, 0.9983, 0.4359], ["Si", 0.4598, 0.8324, 0.5102], ["Si", 0.2012, 0.8619, 0.6846], ["O", 0.1023, 0.9868, 0.5608], ["O", 0.6736, 0.2878, 0.2943], ["B", 0.5626, 0.7883, 0.8752], ["Si", 0.2329, 0.3824, 0.403], ["O", 0.8442, 0.6424, 0.2799], ["O", 0.5754, 0.7437, 0.4101], ["B", 0.3892, 0.5491, 0.8872], ["Si", 0.1352, 0.7569, 0.3981], ["O", 0.2828, 0.891, 0.4023], ["O", 0.2382, 0.5851, 0.6758], ["Si", 0.5717, 0.7523, 0.3523], ["O", 0.4625, 0.8697, 0.5691], ["B", 0.8428, 0.8047, 0.6018], ["O", 0.5663, 0.9093, 0.8714], ["O", 0.3349, 0.4259, 0.8855], ["O", 0.5903, 0.8178, 0.4993], ["Si", 0.6291, 0.7479, 0.644], ["O", 0.7101, 0.7518, 0.5946], ["Si", 0.8023, 0.7388, 0.2472], ["Si", 0.3639, 0.5624, 0.6755], ["O", 0.2879, 0.8338, 0.6442], ["O", 0.4483, 0.1997, 0.77], ["Si", 0.7971, 0.3282, 0.3329], ["O", 0.108, 0.0358, 0.8821], ["Si", 0.7273, 0.4407, 0.4219], ["O", 0.7879, 0.2118, 0.7298], ["O", 0.3169, 0.6941, 0.5], ["O", 0.7909, 0.7779, 0.4568], ["O", 0.9144, 0.743, 0.6026], ["Si", 0.8672, 0.7474, 0.4128], ["O", 0.3058, 0.4778, 0.3567], ["O", 0.6923, 0.896, 0.3325], ["Si", 0.895, 0.2821, 0.6865], ["O", 0.5398, 0.4167, 0.2715], ["Si", 0.4013, 0.9358, 0.6056], ["O", 0.5711, 0.3938, 0.433], ["O", 0.4374, 0.6795, 0.8875], ["O", 0.7925, 0.5887, 0.3993], ["O", 0.9144, 0.7415, 0.2073], ["O", 0.7134, 0.3608, 0.777], ["O", 0.0605, 0.4998, 0.5022], ["B", 0.9401, 0.6726, 0.244], ["Si", 0.9916, 0.2235, 0.3389], ["O", 0.0878, 0.3047, 0.2931], ["O", 0.0435, 0.6486, 0.2477], ["O", 0.4188, 0.1397, 0.4327], ["O", 0.6696, 0.7706, 0.8645], ["O", 0.1176, 0.7661, 0.5536], ["O", 0.1754, 0.0535, 0.7895], ["O", 0.1002, 0.7203, 0.3412], ["O", 0.6371, 0.2534, 0.5904], ["Si", 0.2949, 0.1052, 0.7503], ["Si", 0.9625, 0.2338, 0.8498], ["Si", 0.9891, 0.6583, 0.5846], ["O", 0.4546, 0.9508, 0.4781], ["Si", 0.0954, 0.5804, 0.6794], ["O", 0.4284, 0.7272, 0.331], ["Si", 0.3213, 0.5751, 0.312], ["Si", 0.7708, 0.2581, 0.7836], ["O", 0.5634, 0.4551, 0.7432], ["O", 0.9621, 0.0713, 0.3361], ["O", 0.3275, 0.4131, 0.6578], ["O", 0.9177, 0.8908, 0.8171], ["Si", 0.5388, 0.5564, 0.2749], ["O", 0.869, 0.8251, 0.3637], ["O", 0.3096, 0.2979, 0.4146], ["O", 0.2267, 0.9569, 0.4851], ["O", 0.8452, 0.2955, 0.537], ["Si", 0.6915, 0.0263, 0.8396], ["O", 0.0335, 0.5947, 0.6282], ["O", 0.8465, 0.2188, 0.3351], ["O", 0.4294, 0.1515, 0.2623], ["O", 0.6945, 0.9051, 0.6612], ["O", 0.3896, 0.5376, 0.2665], ["O", 0.0222, 0.7826, 0.4241], ["O", 0.3325, 0.0014, 0.572], ["O", 0.2752, 0.1995, 0.7109], ["Si", 0.757, 0.8285, 0.8131], ["H", 0.8856, 0.3527, 0.2275], ["H", 0.8114, 0.2043, 0.2416], ["H", 0.3352, 0.1245, 0.2634], ["H", 0.0386, 0.3008, 0.2638], ["H", 0.1548, 0.3518, 0.8905], ["H", 0.3884, 0.9811, 0.8803], ["H", 0.1805, 0.0149, 0.8857], ["H", 0.2587, 0.8558, 0.8964]]}, "structure_after_r2scan": {"lattice_angstrom": [[11.424, 0.0, 0.0], [-5.712, 9.894, 0.0], [0.0, 0.0, 27.527]], "sites_fractional": [["W", 0.2094, 0.6941, 0.0565], ["Se", 0.8761, 0.3611, 0.996], ["Se", 0.8762, 0.3621, 0.1169], ["W", 0.3759, 0.0279, 0.0572], ["Se", 0.043, 0.6952, 0.9958], ["Se", 0.0439, 0.6944, 0.1172], ["W", 0.2093, 0.1945, 0.0575], ["Se", 0.8762, 0.8613, 0.9962], ["Se", 0.8761, 0.8629, 0.1173], ["W", 0.3759, 0.5274, 0.0572], ["Se", 0.0435, 0.1942, 0.9963], ["Se", 0.0421, 0.1945, 0.1178], ["W", 0.5428, 0.8616, 0.0567], ["Se", 0.2099, 0.5272, 0.996], ["Se", 0.2091, 0.5278, 0.1176], ["W", 0.5429, 0.3611, 0.0572], ["Se", 0.2093, 0.0283, 0.9968], ["Se", 0.2092, 0.0274, 0.1181], ["W", 0.7101, 0.6946, 0.0573], ["Se", 0.3761, 0.3603, 0.9968], ["Se", 0.3764, 0.3614, 0.1182], ["W", 0.8759, 0.0284, 0.0567], ["Se", 0.5441, 0.6943, 0.997], ["Se", 0.5426, 0.6949, 0.1177], ["W", 0.7089, 0.1942, 0.0567], ["Se", 0.3759, 0.8617, 0.996], ["Se", 0.3757, 0.8604, 0.1175], ["W", 0.8764, 0.5285, 0.0566], ["Se", 0.5423, 0.1945, 0.9963], ["Se", 0.5428, 0.1942, 0.1178], ["W", 0.0427, 0.8611, 0.0571], ["Se", 0.709, 0.5278, 0.9963], ["Se", 0.7099, 0.5278, 0.1177], ["W", 0.0432, 0.361, 0.0566], ["Se", 0.7094, 0.028, 0.996], ["Se", 0.7089, 0.0275, 0.1175], ["O", 0.9196, 0.4582, 0.3198], ["Si", 0.7605, 0.2301, 0.5876], ["O", 0.8723, 0.5297, 0.5535], ["O", 0.407, 0.2395, 0.6294], ["Si", 0.5286, 0.2066, 0.6383], ["Si", 0.0497, 0.0292, 0.8275], ["Si", 0.5159, 0.2727, 0.2968], ["O", 0.6766, 0.6968, 0.7767], ["O", 0.6326, 0.6487, 0.2343], ["Si", 0.0532, 0.5929, 0.3032], ["O", 0.8708, 0.2075, 0.225], ["Si", 0.8931, 0.4377, 0.5128], ["Si", 0.684, 0.8425, 0.4505], ["O", 0.593, 0.2789, 0.69], ["O", 0.1028, 0.7077, 0.7101], ["O", 0.8463, 0.8719, 0.2719], ["O", 0.901, 0.3048, 0.8129], ["Si", 0.4268, 0.2683, 0.408], ["O", 0.3085, 0.9769, 0.8791], ["Si", 0.8111, 0.0278, 0.6367], ["Si", 0.5709, 0.3171, 0.745], ["O", 0.4343, 0.5886, 0.7281], ["O", 0.8163, 0.1072, 0.8748], ["O", 0.659, 0.6613, 0.6832], ["O", 0.226, 0.4603, 0.4513], ["O", 0.727, 0.3301, 0.386], ["Si", 0.1832, 0.9193, 0.5407], ["O", 0.9041, 0.9461, 0.6185], ["O", 0.7154, 0.9399, 0.799], ["O", 0.6426, 0.1185, 0.8146], ["O", 0.4887, 0.0487, 0.6427], ["O", 0.1384, 0.6255, 0.4231], ["O", 0.8033, 0.4361, 0.469], ["O", 0.0624, 0.2782, 0.3896], ["O", 0.1488, 0.1628, 0.6285], ["O", 0.5816, 0.6197, 0.3282], ["Si", 0.8347, 0.9113, 0.3284], ["O", 0.8368, 0.3095, 0.6368], ["Si", 0.0767, 0.0054, 0.6171], ["O", 0.9132, 0.151, 0.6714], ["O", 0.179, 0.5702, 0.2967], ["Si", 0.5818, 0.5987, 0.7346], ["O", 0.28, 0.9693, 0.7245], ["O", 0.0566, 0.3333, 0.8885], ["O", 0.4595, 0.6665, 0.6371], ["O", 0.7551, 0.0828, 0.594], ["Si", 0.3401, 0.9777, 0.4488], ["Si", 0.2904, 0.2557, 0.6571], ["O", 0.0198, 0.1528, 0.8187], ["O", 0.4548, 0.2647, 0.3506], ["O", 0.1079, 0.9195, 0.6563], ["Si", 0.1842, 0.5689, 0.4689], ["O", 0.9926, 0.4267, 0.7058], ["O", 0.7682, 0.9915, 0.4353], ["Si", 0.4506, 0.8256, 0.5095], ["Si", 0.1922, 0.8564, 0.6847], ["O", 0.0899, 0.979, 0.561], ["O", 0.6628, 0.2807, 0.2961], ["B", 0.5562, 0.7798, 0.8772], ["Si", 0.2196, 0.3719, 0.404], ["O", 0.8316, 0.6299, 0.2806], ["O", 0.5672, 0.7342, 0.4112], ["B", 0.3793, 0.5399, 0.8856], ["Si", 0.1225, 0.7464, 0.3985], ["O", 0.2698, 0.8811, 0.4028], ["O", 0.2273, 0.5776, 0.6772], ["Si", 0.562, 0.7409, 0.3534], ["O", 0.4515, 0.863, 0.5688], ["B", 0.8323, 0.7984, 0.6024], ["O", 0.5622, 0.902, 0.8748], ["O", 0.3235, 0.417, 0.8816], ["O", 0.5816, 0.8129, 0.4994], ["Si", 0.6191, 0.742, 0.644], ["O", 0.7002, 0.7471, 0.5947], ["Si", 0.7912, 0.727, 0.2477], ["Si", 0.3542, 0.5565, 0.676], ["O", 0.2776, 0.8269, 0.6441], ["O", 0.4382, 0.1937, 0.7708], ["Si", 0.7858, 0.3191, 0.3343], ["O", 0.1002, 0.0317, 0.8819], ["Si", 0.7163, 0.4337, 0.4225], ["O", 0.7761, 0.2026, 0.7304], ["O", 0.3074, 0.6868, 0.4999], ["O", 0.7809, 0.7684, 0.4579], ["O", 0.9023, 0.7351, 0.6041], ["Si", 0.8562, 0.7384, 0.4137], ["O", 0.2933, 0.4681, 0.3583], ["O", 0.6819, 0.8833, 0.3328], ["Si", 0.8833, 0.2755, 0.6873], ["O", 0.5269, 0.406, 0.2713], ["Si", 0.3902, 0.9286, 0.6052], ["O", 0.5602, 0.3843, 0.4353], ["O", 0.4306, 0.6702, 0.8881], ["O", 0.7783, 0.5801, 0.399], ["O", 0.9011, 0.7281, 0.2075], ["O", 0.7029, 0.3519, 0.7774], ["O", 0.0516, 0.4963, 0.5039], ["B", 0.9273, 0.6593, 0.2442], ["Si", 0.9783, 0.2133, 0.3399], ["O", 0.0747, 0.2974, 0.2945], ["O", 0.0313, 0.6369, 0.2485], ["O", 0.4062, 0.1312, 0.4327], ["O", 0.6621, 0.7614, 0.8651], ["O", 0.1064, 0.7598, 0.5543], ["O", 0.1644, 0.0458, 0.7887], ["O", 0.0865, 0.7122, 0.3418], ["O", 0.6266, 0.2468, 0.5909], ["Si", 0.2854, 0.0998, 0.7506], ["Si", 0.9551, 0.2282, 0.8497], ["Si", 0.9783, 0.6521, 0.5855], ["O", 0.4426, 0.9433, 0.4782], ["Si", 0.0853, 0.5749, 0.6804], ["O", 0.4185, 0.7169, 0.3329], ["Si", 0.3099, 0.5659, 0.3134], ["Si", 0.759, 0.2482, 0.7847], ["O", 0.5559, 0.4493, 0.7427], ["O", 0.9518, 0.0624, 0.3359], ["O", 0.317, 0.4074, 0.6578], ["O", 0.9088, 0.8847, 0.817], ["Si", 0.5268, 0.5461, 0.2757], ["O", 0.8627, 0.8179, 0.3647], ["O", 0.2981, 0.2894, 0.4164], ["O", 0.2154, 0.9494, 0.4852], ["O", 0.8356, 0.2899, 0.5375], ["Si", 0.683, 0.0187, 0.8419], ["O", 0.0235, 0.5898, 0.6293], ["O", 0.8331, 0.208, 0.3369], ["O", 0.4199, 0.1393, 0.265], ["O", 0.6856, 0.899, 0.6619], ["O", 0.3776, 0.5277, 0.2681], ["O", 0.0095, 0.7687, 0.4262], ["O", 0.3202, 0.9949, 0.5726], ["O", 0.2674, 0.1958, 0.7113], ["Si", 0.7479, 0.8214, 0.8141], ["H", 0.8584, 0.2642, 0.2019], ["H", 0.7862, 0.1617, 0.2424], ["H", 0.3252, 0.1094, 0.2634], ["H", 0.0254, 0.2765, 0.2639], ["H", 0.1489, 0.349, 0.8895], ["H", 0.3967, 0.0551, 0.8747], ["H", 0.1747, 0.0132, 0.8861], ["H", 0.3224, 0.9227, 0.903]]}, "definitions": "The barrier for holes is the channel's valence edge less the insulator's, and that for electrons is the insulator's conduction edge less the channel's. By our own rule, the glass's valence edge passes over one filled level for every 20 anions, which in oxides usually puts it 0.2 to 0.7 eV under the highest, and with nitrogen can put it further. Its conduction edge passes over up to as many empty levels that are spread over fewer than ten atoms.", "run_times": ["r²SCAN and HSE06 on the channel in our DFT code, 2 runs (3 to 12 atoms): 24 to 45 s each on 16 vCPUs (AMD EPYC, Intel Xeon).", "melt, quench and vibrations of the glass with PET-MAD, 6 runs (118 atoms): 2,269 to 2,342 s each on 4 vCPUs (AMD EPYC).", "r²SCAN relaxation of the glass in our DFT code, 6 runs (118 atoms): 123 to 298 s each on 16 vCPUs (AMD EPYC).", "levels of the glass in our DFT code, once with HSE06 and twice with dielectric-dependent PBE0, 6 runs (118 atoms): 240 to 403 s each on 16 vCPUs (AMD EPYC, Intel Xeon).", "melt and quench of the film with PET-MAD, 16 runs (142 atoms): 2,464 to 4,456 s each on 4 vCPUs (AMD EPYC).", "relaxation of the sheet on the film with PET-MAD and D3, 16 runs (178 atoms): 464 to 859 s each on 4 vCPUs (AMD EPYC).", "r²SCAN+rVV10 relaxation of the stack in our DFT code, 16 runs (178 atoms): 74 to 267 s each on 16 vCPUs (AMD EPYC, Intel Xeon)."]}